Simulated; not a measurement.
{"formula": "SrRuF6", "space_group": "C2", "property": "electric field gradients and quadrupole couplings", "method": {"name": "r²SCAN", "program": "our DFT code", "known_error": "In our tests on 74 crystals, none a known magnet or with a U, 83 quadrupole couplings lay typically 10% from the measured ones, but small ones can be far off, and in four salts with nearly degenerate d orbitals Fe's Mössbauer splittings were mostly 1.6 to 3 times too large."}, "notes": ["The gradients are for atoms at rest. Vzz is the tensor's principal value of largest size. A coupling is the size of eQVzz/h, for the isotope's tabulated quadrupole moment Q (Stone, IAEA, INDC(NDS)-0833, 2021). A site's number counts its element's sites in the structure's order.", "The gradients are those of the magnetic state, whose order, uneven filling of the orbitals or slight distortion can give a site a gradient or an asymmetry that the structure's symmetry forbids. Where it makes a site's atoms differ, the largest is given. An NQR line leaves out the hyperfine field of that order, which would split it.", "The remaining notes are on the crystal's structure and ground state.", "r²SCAN can choose the wrong magnetic order, or give one to a crystal that really has none."], "caution": "Some of these results are doubtful; see the notes after them.", "values": {"sites": {"Sr1": {"Vzz_1e21_V_per_m2": -2.85, "asymmetry": 0.23, "isotope": "87Sr", "quadrupole_coupling_size_MHz": 21.0, "highest_NQR_line_MHz": 3.49}, "Sr2": {"Vzz_1e21_V_per_m2": 1.72, "asymmetry": 0.9, "isotope": "87Sr", "quadrupole_coupling_size_MHz": 12.7, "highest_NQR_line_MHz": 1.97}, "Ru": {"Vzz_1e21_V_per_m2": 21.4, "asymmetry": 0.39, "Vzz_axis": "at 16° to its shortest bond (to F)", "isotope": "101Ru", "quadrupole_coupling_size_MHz": 238, "highest_NQR_line_MHz": 69.5}, "F1": {"Vzz_1e21_V_per_m2": 12.5, "asymmetry": 0.09}, "F2": {"Vzz_1e21_V_per_m2": 12.4, "asymmetry": 0.33}, "F3": {"Vzz_1e21_V_per_m2": 15.3, "asymmetry": 0.39}, "F4": {"Vzz_1e21_V_per_m2": 12.6, "asymmetry": 0.17}, "F5": {"Vzz_1e21_V_per_m2": 15.2, "asymmetry": 0.33}, "F6": {"Vzz_1e21_V_per_m2": 12.9, "asymmetry": 0.01}}}, "structure": {"cell": {"a": 11.411, "b": 8.529, "c": 5.687, "beta": 115.77}, "sites": [["Sr", "2a", 0, 0, 0], ["Sr", "2b", 0, 0.3861, 0.5], ["Ru", "4c", 0.2483, 0.2873, 0.2867], ["F", "4c", 0.1223, 0.2454, 0.9233], ["F", "4c", 0.1316, 0.1698, 0.3954], ["F", "4c", 0.1368, 0.8258, 0.3529], ["F", "4c", 0.1416, 0.4585, 0.2753], ["F", "4c", 0.1458, 0.9115, 0.8261], ["F", "4c", 0.1536, 0.6078, 0.7143]], "relaxed_in": "r²SCAN", "starting_structure": "a calculated one from the Alexandria database"}, "ground_state": {"method": "r²SCAN", "program": "our DFT code", "energy_above_hull_meV_per_atom": 0, "magnetic_order": "antiferromagnetic", "kind_of_order_is_decided_in_this_method": false}, "repeats": [{"of": "a calculation of field gradients", "report": ["Electric field gradients at Ru, by VASP in r²SCAN, for the crystal at rest. Vzz is the tensor's principal value of largest size, in 10²¹ V/m², and η its asymmetry. C_Q is the size of eQVzz/h, for ¹⁰¹Ru, which has spin 5/2 and Q = +460 mb. Every atom is held where it was in our DFT code's calculation of the field gradients.", "Ru: Vzz = +17.9 at 17° to its shortest bond (to F) and η = 0.41, so ¹⁰¹Ru has C_Q = 199 MHz and its highest NQR line at 57.8 MHz.", "Vzz at other sites: Sr1 −2.99, Sr2 +1.83 (with η = 0.95, so of unsure sign), F1 +12.8, F2 +12.6, F3 +15.6, F4 +12.8, F5 +15.5, F6 +13.2.", "In our tests in r²SCAN, gradients of over 10²¹ V/m² differed between the two codes by 2.5% in the median, and by 14% or more at one site in ten.", "The number of sites follows from the structure, which the repeat holds, so it isn't checked."]}], "notes_on_the_results": {"notes": ["By Löwdin's projections, Ru's d orbitals hold 5.85 electrons, and dxy + dx²−y² − (dxz + dyz)/2 − dz² is +0.70, with z along the axis of Vzz. These counts move charge from anions to cations, so they compare only between sites with like neighbours, and to about 0.03 electron. A positive imbalance makes Vzz more positive, but uneven p orbitals, which aren't counted, often outweigh it.", "Where the asymmetry is near 1, Vzz's sign and axis say little.", "The remaining notes are on the crystal's structure and ground state.", "The crystal's relaxation began in space group P312 with 8 atoms in the primitive cell, and didn't keep that symmetry.", "The magnetic order is undecided, since the lowest states are too close to rank with confidence.", "The gap depends on the order: in r²SCAN and on the same k-points, another state, with a net moment of 2.0 μB per formula unit, has a gap that is 0.06 eV narrower.", "Without a U, the gap in r²SCAN of a compound with moments on an open d shell can be several times too narrow.", "The ground state leaves out spin–orbit coupling, which is strong on Ru, and can change or remove the moments, and with them the order and any gap."]}, "run_times": {"this_property": ["Our DFT code, r²SCAN single point with electric field gradients (32 atoms, 96 k-points, spin-polarised): 93 s on 16 vCPUs (AMD EPYC).", "Our DFT code, r²SCAN single point (32 atoms, 96 k-points, spin-polarised): 97 s on 16 vCPUs (AMD EPYC).", "Together these used 51 vCPU-minutes."]}}